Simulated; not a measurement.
{"formula": "Ra2CuScO4", "space_group": "P4/mmm", "property": "Bader charges", "method": {"name": "r²SCAN, with Bader's analysis of the density", "program": "our DFT code", "known_error": "In our tests on over 100 crystals, our DFT code's and VASP's mean charges of an element differed by 0.01 e in the median, and by about 0.3 e at most, in perchlorates, where our DFT code's match a calculation with all the electrons."}, "notes": ["Sites are numbered by element in the order of the structure's list, and are given only where an element's atoms differ by 0.05 e or more.", "A Bader charge is not an oxidation state: in a salt it's usually smaller, and in an alloy it also counts how the atoms share the space.", "Our own script averages the atoms' charges, and gives any maximum of the density on a bond between two like atoms of a non-metal or metalloid to those atoms.", "The values leave out spin–orbit coupling.", "The remaining notes are on the crystal's structure and ground state.", "Nearly all the compounds of Ra from which the hull is built are copies of like elements' compounds, so a missing competing phase is likelier than usual.", "r²SCAN puts Cu's and Ag's filled d levels too high, so such a compound's gap is typically 0.8 to 1.5 eV too narrow, and can close."], "structure": {"cell": {"a": 4.202, "c": 7.979}, "sites": [["Ra", "2g", 0, 0, 0.2608], ["Cu", "1c", 0.5, 0.5, 0], ["Sc", "1d", 0.5, 0.5, 0.5], ["O", "2e", 0, 0.5, 0.5], ["O", "2h", 0.5, 0.5, 0.2245]], "relaxed_in": "r²SCAN", "starting_structure": "a calculated one, made by putting other elements into a structure from the Materials Project or the Crystallography Open Database, with its cell estimated from like compounds, by learned potentials and a fit to DFT's volumes"}, "values": {"mean_charges_e": {"Ra": 1.54, "Cu": 0.4, "Sc": 2.07, "O": -1.39}, "charges_of_unlike_sites_e": {"O1": -1.43, "O2": -1.35}, "mean_basin_volumes_Å3": {"Ra": 27.6, "Cu": 21.4, "Sc": 8.3, "O": 14.0}}, "ground_state": {"method": "r²SCAN", "program": "our DFT code", "energy_above_hull_meV_per_atom": 0, "magnetic_order": "none"}, "run_times": {"this_property": ["Our DFT code, r²SCAN single point with Bader charges (8 atoms, 294 k-points): 25 s on 4 vCPUs (Intel Xeon)."]}}